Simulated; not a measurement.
{"formula": "La2Ag2O2SeS", "space_group": "P4mm", "property": "phonon spectrum", "method": {"name": "harmonic phonons by finite displacements in r²SCAN", "program": "The DFT code for the forces and phonopy 4.13 for the interpolation, with our own scripts for the force constants and sums", "known_error": "In our tests of r²SCAN on insulators without moments, the highest optical frequency at Γ, without any longitudinal shift, was typically 1.3% from the measured one (91 crystals) and the entropy at 298 K 1.2% (62), with nine in ten within about 6 and 4%, but one soft polar mode was 30% too low."}, "notes": ["The force constants are from frozen waves at 7 distinct wavevectors, on a superlattice that is at least 11 Å across.", "The LO–TO splitting is from Born charges and ε∞ found by perturbation theory with r²SCAN.", "The optical frequencies at Γ are without the shift of the longitudinal modes.", "The sums over the modes are given whether or not the crystal survives to each temperature, and leave out anharmonicity and thermal expansion.", "An instability between the calculated wavevectors could be missed, as could a weak one to a uniform strain.", "The Debye temperature is that of a Debye spectrum with the same mean frequency, and can lie far from the usual one, which rests on the sound waves.", "The dispersion's lines are in the reciprocal axes of the conventional cell, and run from Γ up to the wave that doubles the primitive cell. A point with * is interpolated, which is least sure for the lowest branches, and can make a real mode imaginary. At ζ = 0 the longitudinal modes have their shift for that direction.", "The remaining notes are on the crystal's structure and ground state.", "r²SCAN puts Cu's and Ag's filled d levels too high, so such a compound's gap is typically 0.6 to 1.1 eV too narrow, and can close."], "structure": {"cell": {"a": 4.099, "c": 9.262}, "sites": [["Ag", "2c", 0.5, 0, 0], ["La", "1a", 0, 0, 0.3545], ["La", "1b", 0.5, 0.5, 0.6179], ["O", "2c", 0.5, 0, 0.4868], ["Se", "1a", 0, 0, 0.7983], ["S", "1b", 0.5, 0.5, 0.1865]], "relaxed_in": "r²SCAN", "starting_structure": "a calculated one from the Open Quantum Materials Database"}, "values": {"has_imaginary_modes": false, "highest_frequency_cm-1": 532, "optical_frequencies_at_gamma_cm-1": [38, 38, 60, 85, 88, 88, 104, 104, 118, 118, 145, 157, 157, 184, 229, 294, 294, 304, 423, 423, 449], "highest_longitudinal_frequency_at_gamma_cm-1": 531, "frequencies_at_zone_boundary_cm-1": {"A": [13, 31, 51, 51, 94, 107, 114, 114, 122, 124, 145, 145, 161, 201, 201, 214, 214, 219, 265, 278, 290, 290, 516, 522], "M": [13, 31, 51, 51, 93, 107, 114, 114, 123, 125, 144, 144, 161, 202, 202, 213, 213, 219, 265, 278, 290, 290, 517, 523], "Z": [29, 29, 34, 34, 60, 60, 62, 86, 86, 104, 104, 119, 119, 157, 157, 166, 191, 250, 294, 294, 303, 423, 423, 532], "X": [54, 56, 71, 75, 79, 82, 93, 96, 97, 102, 105, 142, 144, 149, 184, 184, 216, 216, 328, 330, 359, 368, 456, 459], "R": [55, 56, 71, 75, 81, 83, 87, 92, 96, 102, 106, 142, 146, 147, 184, 186, 214, 215, 329, 330, 359, 368, 456, 460]}, "dispersion_cm-1": {"(ζ, 0, 0)": {"ζ = 0": [0, 0, 0, 38, 39, 59, 85, 88, 94, 104, 117, 118, 129, 145, 157, 171, 184, 229, 293, 304, 406, 423, 424, 449], "ζ = 1/8*": [23, 25, 38, 47, 52, 60, 78, 89, 98, 104, 117, 127, 134, 147, 156, 178, 182, 226, 298, 304, 407, 418, 419, 453], "ζ = 1/4*": [44, 46, 53, 59, 67, 71, 87, 89, 97, 104, 113, 137, 148, 153, 156, 179, 192, 222, 306, 313, 380, 408, 433, 460], "ζ = 3/8*": [54, 57, 60, 69, 77, 82, 87, 91, 102, 104, 109, 142, 146, 149, 175, 182, 206, 221, 315, 336, 351, 389, 447, 462], "ζ = 1/2": [54, 56, 71, 75, 79, 82, 93, 96, 97, 102, 105, 142, 144, 149, 184, 184, 216, 216, 328, 330, 359, 368, 456, 459]}, "(ζ, ζ, 0)": {"ζ = 0": [0, 0, 0, 38, 39, 59, 85, 88, 94, 104, 117, 118, 129, 145, 157, 171, 184, 229, 293, 304, 406, 423, 424, 449], "ζ = 1/8*": [26, 32, 50, 52, 57, 67, 73, 93, 99, 108, 124, 132, 133, 147, 165, 178, 181, 223, 287, 306, 400, 407, 432, 461], "ζ = 1/4*": [27, 52, 56, 70, 78, 79, 83, 100, 106, 126, 130, 137, 151, 163, 182, 187, 196, 219, 278, 303, 356, 362, 473, 487], "ζ = 3/8*": [23, 48, 52, 53, 91, 96, 105, 105, 121, 127, 139, 143, 157, 190, 195, 206, 209, 219, 271, 295, 304, 312, 506, 512], "ζ = 1/2": [13, 31, 51, 51, 93, 107, 114, 114, 123, 125, 144, 144, 161, 202, 202, 213, 213, 219, 265, 278, 290, 290, 517, 523]}, "(0, 0, ζ)": {"ζ = 0": [0, 0, 0, 38, 38, 59, 88, 88, 89, 104, 104, 118, 118, 157, 157, 166, 190, 250, 293, 293, 304, 423, 423, 531], "ζ = 1/8*": [10, 10, 16, 38, 38, 60, 87, 88, 88, 104, 104, 118, 118, 157, 157, 166, 190, 250, 293, 293, 304, 423, 423, 531], "ζ = 1/4*": [18, 18, 32, 37, 37, 60, 81, 87, 87, 104, 104, 119, 119, 157, 157, 166, 191, 250, 294, 294, 304, 423, 423, 532], "ζ = 3/8*": [25, 25, 35, 35, 47, 60, 72, 86, 86, 104, 104, 119, 119, 157, 157, 166, 191, 250, 294, 294, 303, 423, 423, 532], "ζ = 1/2": [29, 29, 34, 34, 60, 60, 62, 86, 86, 104, 104, 119, 119, 157, 157, 166, 191, 250, 294, 294, 303, 423, 423, 532]}}, "density_of_states": {"bin_width_cm-1": 40, "percent_of_modes": [3, 18, 20, 15, 11, 7, 1, 8, 4, 3, 2, 4, 3, 0]}, "mean_frequency_cm-1": 183, "mean_frequency_by_element_cm-1": {"Ag": 76, "La": 131, "O": 367, "Se": 126, "S": 191}, "debye_temperature_of_the_mean_frequency_K": 351, "widest_gap_cm-1": 15, "branch_groups": [{"branches": 18, "range_cm-1": [0, 250], "kinetic_energy_percent": {"Ag": 33, "La": 32, "Se": 17, "S": 16}}, {"branches": 6, "range_cm-1": [265, 532], "kinetic_energy_percent": {"O": 96}}], "zero_point_energy_meV_per_atom": 34.0, "vibrational_free_energy_meV_per_atom": {"50 K": 33, "100 K": 28, "200 K": 7, "298 K": -25, "600 K": -164, "1000 K": -408}, "vibrational_entropy_J_per_K_mol_atoms": {"50 K": 5.4, "100 K": 13.8, "200 K": 26.5, "298 K": 35.3, "600 K": 51.9, "1000 K": 64.5}, "isochoric_heat_capacity_J_per_K_mol_atoms": {"50 K": 8.7, "100 K": 15.5, "200 K": 20.9, "298 K": 22.9, "600 K": 24.4, "1000 K": 24.7}, "isochoric_specific_heat_at_298_K_J_per_g_K": 0.287, "mean_on_site_force_constant_N_per_m": {"Ag": 46, "La": 173, "O": 135, "Se": 80, "S": 73}, "rms_displacement_along_one_axis_at_298_K_Å": {"Ag": 0.151, "La": 0.078, "O": 0.086, "Se": 0.098, "S": 0.102}, "rms_displacement_along_one_axis_at_0_K_Å": {"Ag": 0.051, "La": 0.034, "O": 0.057, "Se": 0.044, "S": 0.056}, "rms_displacement_by_axis_at_298_K_Å": {"Ag": {"c": 0.146, "perpendicular to c": 0.153}, "La": {"c": 0.083, "perpendicular to c": 0.075}, "O": {"c": 0.097, "perpendicular to c": 0.08}, "Se": {"c": 0.095, "perpendicular to c": 0.099}, "S": {"c": 0.097, "perpendicular to c": 0.104}}}, "ground_state": {"method": "r²SCAN", "program": "dft", "energy_above_hull_meV_per_atom": 1, "magnetic_order": "none"}, "notes_on_the_results": {"notes": ["The zone's boundary is listed only where a wave doubles the cell. The softest mode there has 100% of its kinetic energy on Ag, and moves the atoms mostly perpendicular to c. Ag moves furthest."]}, "run_times": {"this_property": ["r²SCAN single point, 13 runs (8 atoms, 144 k-points): 17 to 29 s each on 4 vCPUs (AMD EPYC), summing to 5.6 min.", "r²SCAN single point, 44 runs: from 11 s (16 atoms, 72 k-points) to 49 s (32 atoms, 36 k-points) on 16 vCPUs (AMD EPYC), summing to 16 min.", "r²SCAN DFPT permittivity and Born charges with their ground state (8 atoms, 100 k-points, further k-points of its own for the field's response): 69 s on 4 vCPUs (AMD EPYC).", "phonopy, phonon spectrum and thermal properties from given force constants (8 atoms): 2 s on 4 vCPUs (AMD EPYC).", "phonopy, phonon density of states from given force constants (8 atoms): 2 s on 4 vCPUs (AMD EPYC).", "phonopy, phonon dispersion from given force constants (8 atoms): 1 s on 4 vCPUs (AMD EPYC).", "Together these used 4.7 vCPU-hours."]}}